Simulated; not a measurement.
{"material": "amorphous SiO₂/largely crystalline HfO₂ with an oxide layer of 75% Ge and 25% Sc", "family": "dipole layers between amorphous silica and largely crystalline hafnia", "design": {"dopant": "Ge", "codopant": "Sc", "share": 25}, "added_cations_1e14_per_cm2": {"Ge": 5.44, "Sc": 1.81}, "method": "Learned potentials made this structure. NEP89 quenched the two films, and PET-MAD relaxed them, and then, with every mass set to 25 u, melted the middle of the stack at 5000 K, held it at 3200 K for 4.5 ps, cooled it to 1400 K in 9 ps and then to 100 K, and relaxed it. r²SCAN at 500 eV (PAW, Γ point, dipole correction) then relaxed it for up to 12 steps, towards 0.12 eV/Å. Atoms tagged 0 stayed where the potentials put them, and those tagged 2 moved as one body. The undoped stacks' and crystalline oxides' values were calculated beforehand in the DFT code, with the same PAW files. A threshold shift is the vacuum step of a blank, which is the same stack with a layer of HfO₂, less this stack's.", "check_against_measurements": "This method missed its check: for six elements, differences between mean shifts were 0.32 V off, where 0.25 was allowed and predicting no change gives 0.44. That supports a large change's direction, and not its size. The other quantities are unchecked. No measured shift was compared for Ge. Measured with Sc alone, in other stacks: −0.05 V for a whole film of its oxide, with fixed charge taken out (Adachi et al., ECS Transactions 11(4), 157, 2007).", "limits": "There is no silicon channel, gate metal or fixed charge, and the layer was put at the interface by hand. The potentials have no explicit long-range electrostatics. PET-MAD's energies favour large dipoles more than r²SCAN's do, so it probably exaggerates differences between layers. The slab's free faces can set its gap. The melt's height is fixed by an assumed volume for each oxide, which the added thickness mostly repeats.", "note": "This is one small glass. Its step scatters from glass to glass by 0.6 to 1.2 V, depending on the layer, so only the mean of many is a prediction. A state's shares are as the DFT code divides it among the atoms, and another division would give other shares.", "zero_of_the_shifts": "The blank only adds HfO₂ to HfO₂, which should shift nothing, yet its vacuum step lies 0.26 ± 0.05 V from that of the stack with no layer, for an unknown cause. So the zero of these shifts is unsure by about that much, and those from the blank were mostly more negative than the measured ones. This layer's mean shift is negative from the blank and positive from the stack with no layer, so the calculation doesn't show which way it moves a threshold.", "threshold_shift_of_all_cells_V": {"mean": -0.176, "standard_error": 0.079, "cells": 125, "mean_from_the_stack_with_no_layer": 0.093}, "r2SCAN": {"vacuum_step_hafnia_less_silica_eV": -0.121, "slab_gap_eV": 2.954, "highest_filled_state_shares": {"O": 0.96, "Si": 0.0, "Hf": 0.04, "Ge": 0.0, "Sc": 0.0}, "lowest_empty_state_shares": {"O": 0.56, "Si": 0.04, "Hf": 0.02, "Ge": 0.37, "Sc": 0.01}, "threshold_shift_V": -1.145, "largest_force_left_eV_per_angstrom": 0.084, "dopants": {"Ge": {"effective_coordination_number": 3.85, "oxygen_bond_angstrom": 1.749, "share_of_its_oxygens_on_Si": 0.48, "share_of_its_oxygens_on_Hf": 0.43}, "Sc": {"effective_coordination_number": 5.06, "oxygen_bond_angstrom": 2.057, "share_of_its_oxygens_on_Si": 0.27, "share_of_its_oxygens_on_Hf": 0.82}}, "Si_O_Si_bridges": 39, "oxygens_on_one_Si": 18, "O_O_bonds": 0}, "structure_from_the_learned_potentials": {"cell_angstrom": [10.5, 10.5, 29.0], "elements": "O O Si O O O O O O Si Si O Si Si Si O O O Si O O O Si O O O Si Si O O Si O O O Si O Si O O Si O O O O O Si O Si O Si Si O O Si Si Si O O O O O Si O O O O Si Si O O O O Hf O O Hf Hf O O Hf O O O Hf O O O O O O O O O Hf O O O Hf Hf O O Hf O Hf O O Hf O Hf O Hf O O O Hf O Hf Hf O O O O O Hf Hf O Hf Hf Hf Hf O O O O O O Hf O O O O Hf O O Ge Ge O Ge O O O Sc O O O O Ge O O O Ge O O O O Ge Sc", "tags": "01111011100000101111101111100001011011100010001001100011011011101101010121122121111122211211222211222111122221212111122222112112111111221122222211111111111111111111111", "positions_angstrom": [[4.499, 5.243, 8.072], [2.186, 2.898, 9.564], [6.139, 4.33, 12.934], [6.098, 8.03, 12.202], [1.436, 8.202, 10.934], [5.368, 9.921, 7.902], [4.586, 4.234, 13.39], [5.443, 9.204, 14.455], [0.693, 1.989, 12.336], [0.792, 3.009, 8.723], [7.914, 2.068, 6.448], [8.447, 5.785, 8.582], [2.76, 0.124, 5.708], [0.438, 2.083, 5.938], [0.043, 1.369, 10.98], [2.792, 8.955, 5.294], [2.82, 9.774, 12.307], [10.194, 2.505, 9.845], [6.691, 8.582, 13.584], [7.945, 7.287, 10.512], [10.404, 7.545, 8.923], [0.823, 3.657, 5.553], [1.065, 6.954, 9.985], [3.902, 2.186, 11.325], [7.922, 9.577, 13.328], [6.41, 2.932, 12.052], [3.076, 3.462, 10.783], [3.788, 9.513, 8.095], [1.086, 4.467, 8.004], [6.609, 2.054, 5.443], [2.963, 7.455, 6.125], [2.505, 6.34, 9.554], [4.731, 3.863, 5.818], [6.52, 5.469, 11.821], [4.081, 5.863, 9.494], [4.02, 1.155, 5.289], [2.234, 1.805, 15.355], [10.39, 5.958, 10.636], [5.224, 6.913, 10.008], [8.201, 5.135, 7.124], [9.337, 1.757, 5.695], [6.716, 5.608, 6.556], [9.037, 0.866, 17.197], [8.079, 3.522, 7.152], [2.84, 0.066, 7.327], [6.01, 0.874, 8.318], [4.185, 4.561, 10.432], [5.057, 2.26, 5.976], [9.622, 5.495, 6.354], [9.635, 1.699, 15.969], [5.476, 1.769, 11.41], [3.342, 8.028, 7.602], [1.396, 0.926, 5.248], [5.08, 5.308, 6.543], [2.196, 9.619, 10.789], [8.872, 7.519, 15.254], [7.493, 1.018, 7.639], [1.113, 0.276, 10.436], [3.112, 2.485, 16.514], [1.676, 6.366, 6.142], [2.088, 4.272, 11.811], [6.455, 6.893, 11.103], [9.223, 0.641, 11.598], [4.261, 6.503, 5.745], [3.379, 9.603, 9.685], [7.369, 7.405, 14.502], [0.707, 5.04, 6.492], [9.2, 6.66, 9.684], [0.707, 1.94, 7.52], [0.278, 9.778, 13.638], [5.08, 1.998, 7.588], [5.422, 0.57, 12.54], [9.069, 4.7, 22.213], [5.641, 0.096, 20.191], [5.376, 7.664, 19.639], [3.818, 2.113, 23.319], [7.318, 2.114, 23.321], [4.614, 6.31, 15.293], [5.567, 6.062, 23.694], [10.467, 5.283, 15.678], [4.245, 2.401, 18.752], [5.5, 5.104, 20.088], [8.996, 4.991, 19.991], [9.31, 9.232, 17.968], [0.314, 8.836, 21.937], [9.07, 3.257, 23.743], [3.817, 8.835, 21.934], [2.092, 4.792, 20.086], [2.289, 3.014, 14.264], [3.822, 6.114, 21.735], [10.255, 7.029, 14.617], [6.974, 4.675, 14.279], [7.312, 8.834, 21.936], [9.062, 9.948, 22.22], [7.316, 6.115, 21.735], [9.063, 0.814, 23.693], [10.44, 4.34, 13.91], [0.086, 6.439, 19.407], [5.565, 9.952, 22.224], [7.322, 3.585, 21.927], [2.067, 3.255, 23.737], [0.339, 1.135, 19.616], [2.158, 2.011, 19.992], [2.355, 3.467, 18.598], [7.398, 4.936, 17.91], [0.318, 6.116, 21.734], [5.57, 4.702, 22.212], [5.566, 0.817, 23.7], [0.314, 7.359, 23.324], [9.149, 10.181, 19.978], [3.816, 7.36, 23.323], [7.132, 9.733, 18.266], [9.062, 8.503, 23.748], [3.484, 5.004, 17.966], [6.6, 5.7, 16.031], [0.321, 7.817, 17.878], [7.129, 6.204, 19.465], [0.316, 2.112, 23.317], [2.066, 6.06, 23.69], [3.82, 3.584, 21.925], [2.066, 0.813, 23.69], [0.314, 0.865, 21.734], [5.413, 4.053, 16.321], [7.478, 0.832, 19.604], [7.312, 7.359, 23.324], [1.978, 7.302, 19.759], [9.022, 3.622, 18.367], [2.066, 9.947, 22.218], [5.411, 2.33, 17.14], [3.721, 6.195, 19.524], [3.359, 7.597, 17.496], [9.045, 2.22, 19.845], [0.485, 2.712, 18.298], [2.156, 10.027, 20.108], [3.824, 0.865, 21.736], [2.066, 8.502, 23.746], [3.778, 0.702, 19.714], [4.259, 9.916, 18.09], [7.313, 0.865, 21.737], [0.318, 3.585, 21.923], [5.563, 8.506, 23.752], [2.07, 4.699, 22.212], [9.066, 6.062, 23.692], [5.568, 3.259, 23.738], [1.11, 3.527, 13.011], [3.128, 7.029, 15.89], [0.602, 10.282, 18.144], [9.267, 0.154, 13.291], [2.05, 5.627, 15.588], [8.988, 1.364, 14.492], [3.009, 0.47, 14.603], [1.998, 8.812, 18.444], [0.757, 1.354, 15.698], [5.515, 1.327, 15.42], [5.977, 1.18, 9.946], [8.903, 8.889, 16.045], [5.641, 8.742, 18.245], [8.635, 6.15, 16.148], [2.458, 8.346, 14.911], [7.034, 2.286, 18.246], [4.925, 0.34, 14.178], [8.773, 7.506, 19.256], [6.318, 7.307, 17.376], [0.063, 5.139, 17.84], [9.423, 3.318, 16.252], [1.972, 9.559, 13.813], [3.781, 4.382, 15.129]]}, "structure_after_r2SCAN": {"cell_angstrom": [10.5, 10.5, 29.0], "elements": "O O Si O O O O O O Si Si O Si Si Si O O O Si O O O Si O O O Si Si O O Si O O O Si O Si O O Si O O O O O Si O Si O Si Si O O Si Si Si O O O O O Si O O O O Si Si O O O O Hf O O Hf Hf O O Hf O O O Hf O O O O O O O O O Hf O O O Hf Hf O O Hf O Hf O O Hf O Hf O Hf O O O Hf O Hf Hf O O O O O Hf Hf O Hf Hf Hf Hf O O O O O O Hf O O O O Hf O O Ge Ge O Ge O O O Sc O O O O Ge O O O Ge O O O O Ge Sc", "tags": "01111011100000101111101111100001011011100010001001100011011011101101010121122121111122211211222211222111122221212111122222112112111111221122222211111111111111111111111", "positions_angstrom": [[4.499, 5.243, 8.072], [2.223, 2.864, 9.501], [6.289, 4.299, 12.808], [6.122, 7.971, 12.154], [1.451, 8.19, 10.932], [5.368, 9.921, 7.902], [4.739, 4.207, 13.26], [5.516, 9.147, 14.401], [0.796, 1.899, 12.254], [0.792, 3.009, 8.723], [7.914, 2.068, 6.448], [8.447, 5.785, 8.582], [2.76, 0.124, 5.708], [0.438, 2.083, 5.938], [0.058, 1.338, 10.922], [2.792, 8.955, 5.294], [2.806, 9.854, 12.23], [10.205, 2.528, 9.843], [6.754, 8.549, 13.505], [8.001, 7.341, 10.46], [10.456, 7.523, 8.895], [0.823, 3.657, 5.553], [1.096, 6.939, 9.983], [3.962, 2.168, 11.258], [7.922, 9.596, 13.201], [6.524, 2.878, 11.959], [3.131, 3.433, 10.711], [3.788, 9.513, 8.095], [1.086, 4.467, 8.004], [6.609, 2.054, 5.443], [2.963, 7.455, 6.125], [2.542, 6.34, 9.559], [4.731, 3.863, 5.818], [6.644, 5.419, 11.659], [4.115, 5.866, 9.497], [4.02, 1.155, 5.289], [2.34, 1.786, 15.229], [10.413, 5.944, 10.613], [5.275, 6.914, 9.956], [8.201, 5.135, 7.124], [9.337, 1.757, 5.695], [6.716, 5.608, 6.556], [9.188, 0.843, 17.098], [8.079, 3.522, 7.152], [2.84, 0.066, 7.327], [6.01, 0.874, 8.318], [4.234, 4.547, 10.399], [5.057, 2.26, 5.976], [9.622, 5.495, 6.354], [9.73, 1.694, 15.856], [5.529, 1.741, 11.38], [3.342, 8.028, 7.602], [1.396, 0.926, 5.248], [5.08, 5.308, 6.543], [2.178, 9.622, 10.739], [9.029, 7.491, 15.065], [7.493, 1.018, 7.639], [1.073, 0.23, 10.309], [3.214, 2.482, 16.376], [1.676, 6.366, 6.142], [2.12, 4.241, 11.712], [6.522, 6.879, 11.032], [9.236, 0.647, 11.547], [4.261, 6.503, 5.745], [3.386, 9.596, 9.67], [7.508, 7.379, 14.357], [0.707, 5.04, 6.492], [9.241, 6.663, 9.657], [0.707, 1.94, 7.52], [0.303, 9.751, 13.557], [5.08, 1.998, 7.588], [5.447, 0.538, 12.49], [9.239, 4.668, 22.001], [5.811, 0.046, 19.965], [5.55, 7.634, 19.43], [3.987, 2.082, 23.106], [7.487, 2.082, 23.108], [4.749, 6.275, 15.103], [5.736, 6.031, 23.481], [10.604, 5.259, 15.544], [4.403, 2.383, 18.593], [5.668, 5.078, 19.87], [9.174, 4.964, 19.802], [9.486, 9.168, 17.779], [0.483, 8.805, 21.725], [9.24, 3.226, 23.53], [3.987, 8.804, 21.722], [2.246, 4.773, 19.875], [2.461, 2.944, 14.089], [3.991, 6.082, 21.523], [10.385, 6.969, 14.398], [7.161, 4.662, 14.114], [7.481, 8.803, 21.723], [9.232, 9.917, 22.008], [7.485, 6.084, 21.523], [9.233, 0.782, 23.48], [10.54, 4.228, 13.832], [0.276, 6.397, 19.225], [5.735, 9.92, 22.011], [7.492, 3.554, 21.714], [2.236, 3.224, 23.524], [0.496, 1.086, 19.407], [2.311, 1.964, 19.782], [2.493, 3.432, 18.411], [7.553, 4.923, 17.74], [0.488, 6.085, 21.521], [5.74, 4.67, 21.999], [5.736, 0.786, 23.487], [0.484, 7.327, 23.111], [9.323, 10.137, 19.765], [3.986, 7.328, 23.111], [7.308, 9.687, 18.058], [9.231, 8.472, 23.535], [3.645, 4.954, 17.752], [6.764, 5.68, 15.878], [0.493, 7.753, 17.668], [7.292, 6.19, 19.298], [0.486, 2.081, 23.105], [2.235, 6.028, 23.477], [3.99, 3.552, 21.713], [2.235, 0.782, 23.478], [0.483, 0.834, 21.522], [5.579, 4.028, 16.126], [7.654, 0.788, 19.398], [7.482, 7.328, 23.112], [2.153, 7.274, 19.559], [9.158, 3.582, 18.227], [2.235, 9.916, 22.006], [5.572, 2.344, 17.008], [3.893, 6.151, 19.308], [3.522, 7.551, 17.308], [9.207, 2.175, 19.681], [0.625, 2.67, 18.108], [2.324, 9.993, 19.893], [3.993, 0.834, 21.524], [2.235, 8.471, 23.534], [3.942, 0.663, 19.513], [4.427, 9.89, 17.872], [7.483, 0.834, 21.524], [0.488, 3.554, 21.711], [5.732, 8.475, 23.54], [2.239, 4.668, 21.999], [9.236, 6.03, 23.479], [5.738, 3.228, 23.526], [1.204, 3.443, 12.92], [3.27, 6.986, 15.709], [0.774, 10.228, 17.924], [9.293, 0.133, 13.23], [2.179, 5.594, 15.402], [9.022, 1.351, 14.414], [3.083, 0.405, 14.56], [2.164, 8.772, 18.243], [0.842, 1.382, 15.519], [5.607, 1.288, 15.324], [6.018, 1.143, 9.926], [9.09, 8.875, 15.834], [5.807, 8.723, 18.038], [8.799, 6.16, 16.009], [2.561, 8.287, 14.733], [7.198, 2.285, 18.085], [4.982, 0.277, 14.128], [8.954, 7.469, 19.066], [6.452, 7.301, 17.143], [0.251, 5.09, 17.659], [9.505, 3.304, 16.128], [1.997, 9.54, 13.734], [3.919, 4.349, 14.989]]}, "run_times": ["melt and quench of 2 cells with the learned potential PET-MAD, 64 runs (167 atoms): 2,068 to 11,118 s each on 4 vCPUs (AMD EPYC, Intel Xeon).", "r²SCAN relaxation, 128 runs (167 atoms): 99 to 1,210 s each on 16 vCPUs (AMD EPYC, Intel Xeon).", "HSE06 single point, 4 runs (167 atoms): 429 to 736 s each on 16 vCPUs (AMD EPYC)."]}